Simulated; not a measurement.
{"formula": "Fe2V2O7", "space_group": "C2/m", "property": "altermagnetism and spin splitting", "method": {"name": "r²SCAN+U (U = 2.5 eV on Fe and 1 eV on V)", "program": "dft", "known_error": "Its classing of a given order agreed with a second analysis for all 137 antiferromagnets in our tests, so it is as sure as the calculated order and structure."}, "notes": ["In the calculated order, spins are parallel out to 3.38 Å, and opposed in all of the Fe–Fe pairs at 4.92 Å and in 2/7 at 5.43 Å. The real crystal's pattern can be another.", "The remaining notes are on the crystal's structure and ground state.", "In our tests on oxides, the gap in r²SCAN with a U missed measured ones by 0.5 eV on average, and was about as often too wide as too narrow.", "r²SCAN+U can choose the wrong magnetic order, or give one to a crystal that really has none."], "values": {"is_altermagnet": false, "largest_spin_moment_within_a_sphere_μB": 3.45}, "structure": {"cell": {"a": 6.413, "b": 8.747, "c": 4.919, "beta": 101.21}, "sites": [["Fe", "4g", 0, 0.3106, 0], ["V", "4i", 0.2467, 0, 0.398], ["O", "2c", 0, 0, 0.5], ["O", "4i", 0.4161, 0, 0.7201], ["O", "8j", 0.2367, 0.1638, 0.2061]], "relaxed_in": "r²SCAN+U (U = 2.5 eV on Fe and 1 eV on V)", "starting_structure": "a calculated one from the Open Quantum Materials Database"}, "ground_state": {"method": "r²SCAN+U", "program": "dft", "energy_above_hull_meV_per_atom": 33, "magnetic_order": "antiferromagnetic"}, "notes_on_the_results": {"notes": ["It isn't an altermagnet, since a translation takes one spin's atoms to the other's, which makes the two spins' bands the same at every k-point. None of the orders that were searched is one.", "The remaining notes are on the crystal's structure and ground state.", "The crystal's relaxation began in space group P1 with 11 atoms in the primitive cell, and ended within 0.03 Å of the higher symmetry of space group C2/m."]}}